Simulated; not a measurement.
{"subject": "A step of wet etching: the Si–H bond of SiH(GeH₃)₂–H, attacked in water by water, with 3 further water molecules", "context": "The cluster is a free molecule that stands for one site of SiGe, with no lattice to hold it. The etchant is met in rinses and every aqueous bath. Clusters and etchants are crossed systematically, so this needn't be a workable etch, and one step's rate isn't a film's etch rate.", "cluster_smiles": "[GeH3][SiH:1]([GeH3])[H:2]", "etchant_smiles": "[OH2:3]", "numbered_atoms": "1 is the centre, 2 leaves it, and 3 or an atom like it attacks. Protons on N, O, S and halogens are free to move, so the names are of the starting forms.", "total_charge": 0, "method": {"search": "A learned potential (OrbMol-v2), with a correction for the solvent that we fitted to DFT, searched at random for the complexes, intermediates and saddles, with protons passing directly or by way of the other molecules. It kept only paths on which the named etchant breaks the named bond, though a water may bind the centre too, and which leave the cluster's other bonds whole. So an attack by another of the molecules, on another bond or on a capping group may be faster. Most of that search ran on a quicker network that we taught to copy the potential, which then refined the lowest. All structures are closed shells, so no path by way of radicals, or of the solid's own electrons and holes, was searched.", "structures_and_vibrations": "B3LYP-D4 in PySCF, in a C-PCM continuum of water with SMD's radii (but at least 2 Å for metals), then converged the lowest candidates, followed each saddle downhill to both its ends by relaxations in short steps, and gave the vibrations, by differences of its forces. Its basis is def2-SVP on H to F, and def2-TZVP on heavier atoms without the main groups' f functions, with diffuse functions on N, chalcogens and halogens. Every structure, vibration and energy here is from DFT or beyond. ", "energies": "Final energies are single points by PySCF, in the def2-TZVPD basis with density fitting, in SMD's continuum of water at 25 °C, with SMD18's radii for Br and I and at least 2 Å for each metal. Elements past Kr have def2's scalar-relativistic core potentials, and there is no other relativity, no spin–orbit coupling and no counterpoise correction. The second continuum is C-PCM, with 1.2 times the van der Waals radii (1.32 Å for H, and at least 2.4 Å for metals) and no surface tensions. The values in a vacuum are on the same structures. There most ions with two or more negative charges don't bind their last electrons, which only the basis holds in. CCSD(T) is a composite estimate of its basis limit in a vacuum, with ωB97M-V's solvation energy added: Hartree–Fock in quadruple zeta, MP2's correlation extrapolated from triple and quadruple zeta (both by PySCF), and Psi4's DLPNO-CCSD(T) less its local MP2 in triple zeta, with its normal cut-offs, but for a tight one on pairs and looser ones on triples. The bases are jun-cc-pV(n+d)Z for H, B to F and Al to Cl, cc-pwCVnZ for the d block, and aug-cc-pwCVnZ less its highest diffuse shell for the heavier p block, with core potentials from Cu on. The d block's outer cores and the heavier p block's d shells are correlated, and other cores are frozen. On 14 small reactions of ours, the local approximation was 0.014 eV (0.6% of their mean size) from canonical CCSD(T) on average, and at most 0.04 eV (3%), and bound every complex a little too weakly.", "charges_and_bond_orders": "Charges, Wiberg's bond orders (both in intrinsic atomic orbitals) and frontier levels are ωB97M-V's in SMD. Atoms are numbered by their lines in that point's own structure, and angles are in degrees.", "free_energies": "A free energy adds to each method's energy the zero-point and thermal terms of a rigid rotor and harmonic oscillator, with Grimme's free-rotor entropy for soft modes, at 1 mol/L. Each state is the lowest arrangement that was found for it, with no symmetry number or entropy of conformers, so values are for one bond. Changes of conformer and of hydrogen bonds, the moves of protons away from an intermediate's centre or within the reactants' and products' complexes, and a metal's uptake of water are all taken to be fast.", "barriers_and_rates": "The barrier is the largest rise in free energy along the path, from the separate reactants, their complex, or any intermediate that is reached before that rise's top. B3LYP-D4, with estimated thermal terms, judges which minima off the path are so reached. But where such a minimum seemed deep enough to raise the barrier, and its way in lay within about 30 kJ/mol of that top, ωB97M-V at 25 °C settles it for all methods. Every method's barrier is along the path that is lowest by ωB97M-V, which needn't be its own lowest. Rates are Eyring's, with no tunnelling or recrossing. The continuum is that of pure water at 25 °C at every temperature, which is a rough stand-in for a hot or concentrated bath, and its own entropy is counted in the energy. Bringing molecules together costs a gas's entropy here, so a barrier from the separate reactants probably grows too fast with temperature, by roughly 15 kJ/mol in 100 K, and these rates give no reliable activation energy."}, "known_errors": "These calculations missed their check against measurements, in every method. On 31 measured rates of molecules in water, ωB97M-V's barriers are 13 kJ/mol (17%) off on average, which is over a hundredfold in rate. It orders 49 of 53 clearly different pairs of molecules' rates rightly, but its differences are about as far off as the measured ones are large. Against 19 etch rates of Si, Ge and their compounds, each taken as one site's barrier, it's 27 kJ/mol (30%) off, and orders only 16 of 21 clear pairs rightly, so it doesn't predict selectivities. Its 22 activation energies are 30 kJ/mol (51%) too low on average. No molecule tested an oxidation, fluoride's attack on Si, or any bond of Si or Ge but Si–O, and nothing tested HfO₂, ZrO₂, a low-k film or any III–V compound but AlN. For Si–Si and Si–H bonds, ωB97M-V's barriers are 4 kJ/mol (5%) off on average against five etch rates of silicon, in baths with no oxidant. In our own tests, three new searches in place of the one, with an earlier and less thorough way of following them up, moved 102 barriers by 4 kJ/mol (6%) on average, 13 of them by over 10, and by at most 26. Converging and vibrating the structures again in a triple-zeta basis on every atom moved 21 smaller cases' barriers by 1.2 kJ/mol (1.4%) on average, and by at most 4. The forces leave out the grid's response. Adding it, on a finer grid, moved 34 structures' free energies by 0.3 kJ/mol on average (0.4% of a typical barrier), and by at most 3.", "separate_reactants": {"about": "The zero of every level is the cluster alone at 1 mol/L, and the etchant together with its waters at 13.8 mol/L, which is pure water's 55.3 shared among such clusters, each in the continuum.", "cluster": {"centre": "Si2", "centre's_charge": 0.28, "centre's_neighbours": [{"atoms": "Si2–H7", "group": "H, which leaves", "length_ang": 1.488, "bond_order": 0.96, "charge": -0.12}, {"atoms": "Si2–Ge1", "group": "GeH₃", "length_ang": 2.391, "bond_order": 1.0, "charge": 0.23, "angle_from_the_leaving_atom": 110}, {"atoms": "Si2–Ge3", "group": "GeH₃", "length_ang": 2.39, "bond_order": 1.0, "charge": 0.23, "angle_from_the_leaving_atom": 110}, {"atoms": "Si2–H8", "group": "H", "length_ang": 1.488, "bond_order": 0.96, "charge": -0.12, "angle_from_the_leaving_atom": 108}], "highest_filled_eV": -9.557, "lowest_empty_eV": 1.316}, "etchant_with_its_waters": {"molecules": "4 H₂O", "highest_filled_eV": -11.552}}, "mechanism": "direct: no adduct of the new group was found to lie on the path", "lowest_path_found": [{"point": "the reactants' complex", "molecules": "Ge₂SiH₈ + 4 H₂O", "free_energy_at_25_C_kJ_per_mol": {"ωB97M-V": 19.3, "PBE0-D3(BJ)": 17.7, "r²SCAN-D4": 19.2, "LC-ωPBE-D3(BJ)": 17.6, "CCSD(T)": 22.9, "ωB97M-V in C-PCM": 35.2}, "energy_without_thermal_terms_by_ωB97M-V_kJ_per_mol": -24.3, "centre": "Si2", "centre's_charge": 0.28, "centre's_neighbours": [{"atoms": "Si2–H4", "group": "H, which leaves", "length_ang": 1.485, "bond_order": 0.96, "charge": -0.12}, {"atoms": "Si2–Ge1", "group": "GeH₃", "length_ang": 2.392, "bond_order": 1.0, "charge": 0.23, "angle_from_the_leaving_atom": 110}, {"atoms": "Si2–Ge3", "group": "GeH₃", "length_ang": 2.392, "bond_order": 1.0, "charge": 0.23, "angle_from_the_leaving_atom": 110}, {"atoms": "Si2–H12", "group": "H", "length_ang": 1.488, "bond_order": 0.96, "charge": -0.11, "angle_from_the_leaving_atom": 108}]}, {"point": "saddle 1", "what": "Between the two ends of its descents, Si2–O8 forms, Si2–H4 breaks, H17 moves from O5 to O7, H18 moves from O6 to O5, H20 moves from O7 to H4 and H22 moves from O8 to O6.", "unstable_mode_per_cm": "345i", "that_mode_mostly_changes": ["O5–H17", "O7–H17"], "free_energy_at_25_C_kJ_per_mol": {"ωB97M-V": 132.7, "PBE0-D3(BJ)": 123.1, "r²SCAN-D4": 115.0, "LC-ωPBE-D3(BJ)": 131.1, "CCSD(T)": 148.3, "ωB97M-V in C-PCM": 138.3}, "energy_without_thermal_terms_by_ωB97M-V_kJ_per_mol": 91.7, "centre": "Si2", "centre's_charge": 0.56, "centre's_neighbours": [{"atoms": "Si2–H4", "group": "H, which leaves", "length_ang": 1.656, "bond_order": 0.58, "charge": -0.31}, {"atoms": "Si2–Ge1", "group": "GeH₃", "length_ang": 2.41, "bond_order": 0.93, "charge": 0.15, "angle_from_the_leaving_atom": 85}, {"atoms": "Si2–Ge3", "group": "GeH₃", "length_ang": 2.395, "bond_order": 0.94, "charge": 0.19, "angle_from_the_leaving_atom": 86}, {"atoms": "Si2–O8", "group": "OH", "length_ang": 1.817, "bond_order": 0.45, "charge": -0.93, "hydrogen_bonds_accepted": 1, "angle_from_the_leaving_atom": 173}, {"atoms": "Si2–H12", "group": "H", "length_ang": 1.494, "bond_order": 0.88, "charge": -0.18, "angle_from_the_leaving_atom": 87}], "other_changing_bonds": [{"atoms": "O5–H17", "length_ang": 1.282, "bond_order": 0.36}, {"atoms": "O7–H17", "length_ang": 1.151, "bond_order": 0.48}, {"atoms": "O7–H20", "length_ang": 1.028, "bond_order": 0.68}]}, {"point": "the products' complex", "molecules": "Ge₂SiH₈O + H₂ + 3 H₂O", "free_energy_at_25_C_kJ_per_mol": {"ωB97M-V": -29.4, "PBE0-D3(BJ)": -24.5, "r²SCAN-D4": -33.6, "LC-ωPBE-D3(BJ)": -27.2, "CCSD(T)": -27.6, "ωB97M-V in C-PCM": -28.3}, "energy_without_thermal_terms_by_ωB97M-V_kJ_per_mol": -49.5, "centre": "Si2", "centre's_charge": 0.76, "centre's_neighbours": [{"atoms": "Si2–H4", "group": "H₂, which leaves", "length_ang": 4.971, "bond_order": 0, "charge": 0.01}, {"atoms": "Si2–Ge1", "group": "GeH₃", "length_ang": 2.396, "bond_order": 0.95, "charge": 0.19}, {"atoms": "Si2–Ge3", "group": "GeH₃", "length_ang": 2.398, "bond_order": 0.95, "charge": 0.17}, {"atoms": "Si2–O7", "group": "OH", "length_ang": 1.671, "bond_order": 0.75, "charge": -0.9, "hydrogen_bonds_accepted": 1}, {"atoms": "Si2–H12", "group": "H", "length_ang": 1.486, "bond_order": 0.93, "charge": -0.14}], "imaginary_modes_counted_as_real_per_cm": ["69i"]}], "barrier": {"at_25_C_kJ_per_mol": {"ωB97M-V": 132.7, "PBE0-D3(BJ)": 123.1, "r²SCAN-D4": 115.0, "LC-ωPBE-D3(BJ)": 131.1, "CCSD(T)": 148.3, "ωB97M-V in C-PCM": 138.3}, "range_over_the_methods_kJ_per_mol": 33.3, "that_range_as_percent_of_ωB97M-V's_barrier": 25, "by_ωB97M-V_it_runs": "from the separate reactants to saddle 1", "its_parts_by_ωB97M-V_kJ_per_mol": {"energy_in_a_vacuum": 126.2, "the_continuum": -34.5, "zero_point_energy": -5.4, "thermal_enthalpy": -3.0, "minus_T_times_entropy": 49.5}, "the_same_rise_by_the_structures'_B3LYP-D4_kJ_per_mol": 146.3}, "rates": [{"celsius": 25, "barrier_by_ωB97M-V_kJ_per_mol": 132.7, "log10_of_the_rate_per_second_in_pure_water": {"ωB97M-V": -10.5, "PBE0-D3(BJ)": -8.8, "r²SCAN-D4": -7.3, "LC-ωPBE-D3(BJ)": -10.2, "CCSD(T)": -13.2, "ωB97M-V in C-PCM": -11.4}}, {"celsius": 80, "barrier_by_ωB97M-V_kJ_per_mol": 142.4, "log10_of_the_rate_per_second_in_pure_water": {"ωB97M-V": -8.2, "PBE0-D3(BJ)": -6.8, "r²SCAN-D4": -5.6, "LC-ωPBE-D3(BJ)": -8.0, "CCSD(T)": -10.5, "ωB97M-V in C-PCM": -9.0}}, {"celsius": 160, "barrier_by_ωB97M-V_kJ_per_mol": 156.7, "log10_of_the_rate_per_second_in_pure_water": {"ωB97M-V": -5.9, "PBE0-D3(BJ)": -4.8, "r²SCAN-D4": -3.8, "LC-ωPBE-D3(BJ)": -5.7, "CCSD(T)": -7.8, "ωB97M-V in C-PCM": -6.6}}], "net_reaction": {"about": "That bond's reaction with the neutral reagent, between separate molecules in the continuum with no explicit water, each at 1 mol/L but for water, which is pure. Against eight measured equilibria, ωB97M-V's net reactions are 28 kJ/mol (109%) too favourable for the four in which HF replaces a borate's OH, and 6 (47%) off on average for the rest.", "smiles": "O + [GeH3][SiH2][GeH3] >> O[SiH]([GeH3])[GeH3] + [H][H]", "free_energy_at_25_C_kJ_per_mol": {"ωB97M-V": -44.1, "PBE0-D3(BJ)": -37.1, "r²SCAN-D4": -49.0, "LC-ωPBE-D3(BJ)": -40.0, "CCSD(T)": -42.7, "ωB97M-V in C-PCM": -51.6}, "energy_without_thermal_terms_by_ωB97M-V_kJ_per_mol": -31.4}, "other_saddles_or_held_points": {"about": "These are the structures' own B3LYP-D4 energies, with no thermal terms, above the reactants' complex. None is on the paths above.", "list": [{"between": ["the reactants' complex", "an adduct"], "is_a_saddle": true, "energy_kJ_per_mol": 97.1, "changing_bonds_ang": ["Si–O 1.86", "O–H 1.27", "O–H 1.02", "O–H 1.57", "O–H 1.16"]}]}, "starts_in_the_search": 8983, "series": ["Si–H, with H or GeH₃ on the centre, in which what changes is the number of GeH₃ groups on the centre", "MH–H with two M′H₃ groups, in which what changes is the elements M and M′", "SiH(GeH₃)₂–H with each etchant"], "structures_ang": {"the separate cluster": ["Ge -1.961 -0.333 0.190", "Si 0.163 0.576 0.803", "Ge 1.845 -0.081 -0.761", "H -2.370 0.162 -1.212", "H -1.897 -1.874 0.157", "H -3.062 0.081 1.189", "H 0.534 0.108 2.167", "H 0.075 2.062 0.844", "H 1.973 -1.617 -0.805", "H 3.225 0.506 -0.394", "H 1.476 0.410 -2.177"], "the reactants' complex": ["Ge 1.672 -1.239 -1.812", "Si 0.596 0.876 -1.514", "Ge 1.709 2.149 0.177", "H -0.823 0.668 -1.131", "O -3.146 -0.165 0.385", "O -1.464 -2.333 0.146", "O 0.287 -1.135 1.886", "O -1.382 1.041 2.131", "H 0.709 -2.276 -2.430", "H 2.896 -1.102 -2.742", "H 2.162 -1.791 -0.458", "H 0.610 1.629 -2.799", "H 2.168 1.231 1.327", "H 0.778 3.229 0.771", "H 2.957 2.852 -0.400", "H -3.159 0.311 -0.459", "H -2.589 -0.966 0.213", "H -1.063 -2.424 -0.732", "H -0.747 -1.959 0.719", "H -2.053 0.707 1.484", "H 1.136 -0.876 1.495", "H -1.043 1.862 1.744", "H -0.213 -0.289 2.000"], "saddle 1": ["Ge -0.130 1.954 0.178", "Si 1.000 -0.168 0.005", "Ge 3.340 -0.010 -0.476", "H 0.760 0.012 -1.624", "O -2.789 -1.022 -0.176", "O -1.575 -0.879 2.177", "O -1.462 -0.723 -2.191", "O 1.076 -0.478 1.794", "H 0.534 2.997 -0.761", "H -0.158 2.602 1.590", "H -1.612 1.886 -0.277", "H 0.320 -1.493 -0.120", "H 3.652 1.250 -1.323", "H 3.841 -1.214 -1.318", "H 4.272 0.058 0.764", "H -3.470 -0.330 -0.138", "H -2.073 -0.839 -1.224", "H -2.289 -0.968 0.699", "H -1.716 -1.697 2.678", "H -0.506 -0.406 -1.982", "H -1.867 -0.024 -2.735", "H -0.585 -0.759 2.137", "H 1.437 0.251 2.323"], "the products' complex": ["Ge -3.113 0.009 0.919", "Si -1.227 1.200 0.047", "Ge -0.535 0.235 -2.036", "H -0.421 -3.690 0.431", "O 2.980 -0.455 -0.567", "O 2.413 2.177 0.040", "O 0.038 1.211 1.139", "O 1.228 -1.159 1.421", "H -3.595 0.604 2.261", "H -4.291 0.055 -0.077", "H -2.753 -1.472 1.160", "H -1.583 2.629 -0.156", "H -0.149 -1.247 -1.848", "H 0.688 0.970 -2.629", "H -1.679 0.297 -3.072", "H 1.872 -1.031 0.679", "H 2.850 0.514 -0.419", "H 2.586 -0.626 -1.437", "H 2.999 2.554 0.714", "H 1.578 1.963 0.515", "H 0.443 0.316 1.327", "H -0.978 -3.171 0.453", "H 0.649 -1.883 1.135"]}, "run_times": ["search by a learned potential (OrbMol-v2) plus a model of solvation, 4 runs (11 to 23 atoms): 15 to 1,115 s each on 16 vCPUs (AMD EPYC, Intel Xeon).", "convergence of saddles, with the descents to their ends, by B3LYP-D4 in C-PCM water, in PySCF, 6 runs (23 atoms): 91 to 1,016 s each on 8 vCPUs (AMD EPYC, Intel Xeon).", "relaxation of the lowest candidates by B3LYP-D4 in C-PCM water, in PySCF, 2 runs (23 atoms): 310 to 446 s each on 8 vCPUs (AMD EPYC, Intel Xeon).", "vibrations by B3LYP-D4 in C-PCM water, in PySCF, 3 runs (23 atoms): 361 to 390 s each on 16 vCPUs (AMD EPYC).", "relaxation of the lowest candidates by B3LYP-D4 in C-PCM water, in PySCF, 5 runs (2 to 12 atoms): 12 to 133 s each on 4 vCPUs (AMD EPYC).", "vibrations by B3LYP-D4 in C-PCM water, in PySCF, 5 runs (2 to 12 atoms): 4 to 295 s each on 4 vCPUs (AMD EPYC, Intel Xeon).", "search by a learned potential (OrbMol-v2) plus a model of solvation, 2 runs (2 to 3 atoms): 10 to 13 s each on 4 vCPUs (AMD EPYC).", "def2-TZVPD single points in PySCF, in four functionals in SMD water, and in ωB97M-V also in C-PCM and a vacuum, 8 runs (2 to 23 atoms): 5 to 579 s each on 4 vCPUs (AMD EPYC, Intel Xeon)."]}